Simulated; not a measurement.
{"material": "amorphous SiO₂/largely crystalline HfO₂ with an oxide layer of 50% Pb and 50% Ti", "family": "dipole layers between amorphous silica and largely crystalline hafnia", "design": {"dopant": "Ti", "codopant": "Pb", "share": 50}, "added_cations_1e14_per_cm2": {"Pb": 3.63, "Ti": 3.63}, "method": "Learned potentials made this structure. NEP89 quenched the two films, and PET-MAD relaxed them, and then, with every mass set to 25 u, melted the middle of the stack at 5000 K, held it at 3200 K for 4.5 ps, cooled it to 1400 K in 9 ps and then to 100 K, and relaxed it. r²SCAN at 500 eV (PAW, Γ point, dipole correction) then relaxed it for up to 12 steps, towards 0.12 eV/Å. Atoms tagged 0 stayed where the potentials put them, and those tagged 2 moved as one body. The undoped stacks' and crystalline oxides' values were calculated beforehand in the DFT code, with the same PAW files. A threshold shift is the vacuum step of a blank, which is the same stack with a layer of HfO₂, less this stack's.", "check_against_measurements": "This method missed its check: for six elements, differences between mean shifts were 0.32 V off, where 0.25 was allowed and predicting no change gives 0.44. That supports a large change's direction, and not its size. The other quantities are unchecked. No measured shift was compared for Pb. Measured with Ti alone, in other stacks: about +0.25 V for 1 nm of its oxide (Maeng et al., Applied Physics Letters 96, 082905, 2010).", "limits": "There is no silicon channel, gate metal or fixed charge, and the layer was put at the interface by hand. The potentials have no explicit long-range electrostatics. PET-MAD's energies favour large dipoles more than r²SCAN's do, so it probably exaggerates differences between layers. The slab's free faces can set its gap. The melt's height is fixed by an assumed volume for each oxide, which the added thickness mostly repeats.", "note": "This is one small glass. Its step scatters from glass to glass by 0.6 to 1.2 V, depending on the layer, so only the mean of many is a prediction. A state's shares are as the DFT code divides it among the atoms, and another division would give other shares.", "zero_of_the_shifts": "The blank only adds HfO₂ to HfO₂, which should shift nothing, yet its vacuum step lies 0.26 ± 0.05 V from that of the stack with no layer, for an unknown cause. So the zero of these shifts is unsure by about that much, and those from the blank were mostly more negative than the measured ones.", "threshold_shift_of_all_cells_V": {"mean": -0.456, "standard_error": 0.061, "cells": 127, "mean_from_the_stack_with_no_layer": -0.196}, "r2SCAN": {"vacuum_step_hafnia_less_silica_eV": -1.484, "slab_gap_eV": 2.435, "highest_filled_state_shares": {"Si": 0.03, "O": 0.67, "Hf": 0.01, "Ti": 0.01, "Pb": 0.28}, "lowest_empty_state_shares": {"Si": 0.0, "O": 0.22, "Hf": 0.07, "Ti": 0.72, "Pb": 0.0}, "threshold_shift_V": -0.821, "largest_force_left_eV_per_angstrom": 0.058, "dopants": {"Pb": {"effective_coordination_number": 3.1, "oxygen_bond_angstrom": 2.331, "share_of_its_oxygens_on_Si": 0.62, "share_of_its_oxygens_on_Hf": 0.46}, "Ti": {"effective_coordination_number": 4.55, "oxygen_bond_angstrom": 1.891, "share_of_its_oxygens_on_Si": 0.35, "share_of_its_oxygens_on_Hf": 0.85}}, "Si_O_Si_bridges": 40, "oxygens_on_one_Si": 17, "O_O_bonds": 0}, "structure_from_the_learned_potentials": {"cell_angstrom": [10.5, 10.5, 29.0], "elements": "Si O Si Si Si O O Si O O Si O O O O O Si O Si O O O O Si O Si Si O O O O Si O O O Si Si Si O O O Si Si Si Si O Si O O O O O O Si O O Si O O O O O O O O O Si O O Si O O Hf Hf O O O O Hf O Hf O O O O O O O Hf O O O O Hf Hf O O O Hf Hf O O Hf Hf O O O Hf O O O O O O O Hf Hf O Hf O O O O O O O O Hf O Hf O Hf Hf O O Hf O Hf O Hf O Hf Hf O O Ti Ti Pb O O Ti O Pb O O O Pb O Pb O O O Ti O", "tags": "00010100000110000111010101100011010000111011011010101100001101001110101121222121112211121121222212212221221122112221221111221112121121122122111111111111111111111111", "positions_angstrom": [[4.517, 4.554, 6.128], [3.075, 4.313, 6.822], [4.161, 9.939, 6.146], [9.318, 1.765, 11.254], [8.043, 7.101, 6.211], [4.158, 0.844, 10.211], [4.951, 3.144, 5.472], [3.866, 0.668, 8.626], [1.1, 3.578, 8.489], [8.564, 9.489, 8.577], [5.426, 1.963, 6.489], [9.794, 0.375, 10.489], [10.164, 1.962, 12.641], [9.339, 2.092, 8.217], [1.422, 2.11, 6.381], [8.844, 5.83, 5.615], [1.598, 0.598, 6.962], [5.039, 7.688, 11.719], [3.085, 0.658, 11.476], [8.727, 8.398, 10.876], [9.036, 8.365, 6.273], [3.726, 5.368, 11.406], [6.899, 2.22, 7.055], [0.767, 8.398, 13.509], [2.257, 0.732, 8.44], [4.341, 6.695, 10.67], [9.596, 9.377, 9.917], [7.51, 6.721, 7.709], [4.508, 1.939, 7.843], [8.569, 0.456, 6.32], [1.214, 7.718, 12.099], [1.223, 5.036, 14.412], [5.689, 4.797, 7.235], [5.047, 4.592, 13.523], [2.621, 10.382, 5.926], [6.006, 6.187, 8.008], [9.541, 4.578, 6.33], [8.461, 1.982, 6.835], [2.968, 7.408, 10.027], [5.456, 6.204, 9.537], [0.565, 8.676, 9.719], [9.264, 9.726, 7.11], [3.582, 4.707, 12.884], [5.457, 3.848, 17.008], [1.624, 3.633, 6.936], [1.853, 1.659, 11.593], [4.605, 0.367, 14.271], [5.227, 0.574, 5.674], [7.448, 6.395, 12.791], [0.638, 4.596, 6.071], [2.836, 3.303, 12.935], [5.017, 7.252, 7.287], [0.288, 9.935, 13.333], [1.832, 8.338, 10.717], [9.304, 4.631, 7.964], [4.519, 5.859, 5.137], [5.155, 7.275, 5.66], [0.322, 10.137, 7.154], [7.472, 9.334, 13.049], [2.529, 9.687, 11.228], [6.736, 7.377, 5.276], [6.576, 4.16, 15.945], [4.384, 8.617, 5.239], [4.37, 9.854, 7.785], [0.242, 5.94, 15.39], [9.742, 3.158, 10.416], [1.26, 2.65, 12.857], [8.979, 3.137, 5.814], [4.114, 0.666, 12.766], [10.008, 3.449, 8.849], [1.343, 1.875, 14.355], [0.536, 4.173, 13.237], [3.804, 2.989, 22.342], [5.541, 6.188, 19.526], [9.047, 1.578, 21.857], [3.806, 1.617, 23.817], [2.056, 4.107, 22.04], [5.246, 9.412, 14.488], [0.305, 2.992, 22.338], [9.518, 9.515, 15.857], [9.21, 1.888, 19.702], [8.587, 1.008, 14.687], [5.552, 1.578, 21.856], [3.802, 6.877, 23.788], [7.523, 7.847, 15.371], [0.231, 7.923, 20.197], [1.704, 8.269, 14.775], [2.059, 9.364, 22.028], [2.326, 10.316, 19.517], [5.92, 2.553, 18.025], [7.304, 4.438, 23.861], [1.702, 3.453, 17.924], [3.801, 4.435, 23.863], [0.307, 8.247, 22.309], [5.552, 5.585, 23.426], [9.052, 4.104, 22.046], [4.182, 2.926, 16.419], [3.81, 9.673, 23.847], [9.057, 0.322, 23.434], [2.109, 3.985, 19.767], [5.552, 4.105, 22.05], [0.306, 4.437, 23.855], [7.307, 8.244, 22.313], [4.982, 1.014, 17.075], [0.303, 6.877, 23.78], [5.55, 6.832, 21.834], [0.475, 0.446, 19.577], [9.006, 6.807, 19.536], [5.561, 9.362, 22.031], [2.056, 6.837, 21.83], [0.735, 5.456, 19.362], [6.522, 10.176, 16.905], [7.301, 1.619, 23.818], [0.308, 9.675, 23.847], [0.306, 1.618, 23.808], [9.297, 7.473, 16.001], [3.808, 8.244, 22.31], [7.301, 6.877, 23.789], [6.917, 9.285, 18.76], [3.342, 8.593, 20.108], [8.4, 0.06, 19.296], [5.878, 1.261, 14.834], [9.048, 6.833, 21.831], [7.311, 9.674, 23.852], [7.307, 2.656, 20.223], [3.915, 2.845, 20.182], [1.553, 9.056, 18.171], [2.056, 5.585, 23.419], [8.767, 8.364, 17.987], [7.301, 2.991, 22.343], [0.34, 3.02, 20.284], [7.322, 9.928, 15.01], [9.054, 5.585, 23.421], [7.436, 5.581, 19.564], [7.487, 8.074, 20.251], [5.559, 0.323, 23.435], [2.06, 1.581, 21.855], [10.028, 10.28, 17.832], [9.056, 9.362, 22.029], [2.06, 0.323, 23.432], [3.386, 5.654, 19.873], [1.98, 7.16, 19.501], [2.178, 2.181, 16.269], [9.446, 1.728, 17.793], [5.461, 0.334, 19.216], [10.332, 0.634, 14.628], [0.841, 5.223, 17.24], [3.121, 8.369, 16.354], [3.527, 0.592, 15.493], [5.537, 7.815, 18.491], [8.398, 7.797, 12.607], [7.737, 1.607, 11.513], [6.613, 10.209, 11.076], [9.824, 7.628, 13.834], [2.607, 5.703, 13.84], [0.781, 0.701, 16.401], [5.484, 6.95, 13.853], [5.059, 5.035, 17.975], [6.968, 3.382, 13.912], [2.053, 6.516, 17.459], [9.638, 6.075, 17.568], [1.614, 4.089, 15.701], [5.607, 2.016, 19.889], [3.154, 0.906, 18.03]]}, "structure_after_r2SCAN": {"cell_angstrom": [10.5, 10.5, 29.0], "elements": "Si O Si Si Si O O Si O O Si O O O O O Si O Si O O O O Si O Si Si O O O O Si O O O Si Si Si O O O Si Si Si Si O Si O O O O O O Si O O Si O O O O O O O O O Si O O Si O O Hf Hf O O O O Hf O Hf O O O O O O O Hf O O O O Hf Hf O O O Hf Hf O O Hf Hf O O O Hf O O O O O O O Hf Hf O Hf O O O O O O O O Hf O Hf O Hf Hf O O Hf O Hf O Hf O Hf Hf O O Ti Ti Pb O O Ti O Pb O O O Pb O Pb O O O Ti O", "tags": "00010100000110000111010101100011010000111011011010101100001101001110101121222121112211121121222212212221221122112221221111221112121121122122111111111111111111111111", "positions_angstrom": [[4.517, 4.554, 6.128], [3.075, 4.313, 6.822], [4.161, 9.939, 6.146], [9.389, 1.727, 11.232], [8.043, 7.101, 6.211], [4.213, 0.839, 10.191], [4.951, 3.144, 5.472], [3.866, 0.668, 8.626], [1.1, 3.578, 8.489], [8.564, 9.489, 8.577], [5.426, 1.963, 6.489], [9.863, 0.345, 10.454], [10.252, 1.922, 12.6], [9.339, 2.092, 8.217], [1.422, 2.11, 6.381], [8.844, 5.83, 5.615], [1.598, 0.598, 6.962], [4.987, 7.554, 11.775], [3.142, 0.613, 11.437], [8.786, 8.372, 10.843], [9.036, 8.365, 6.273], [3.725, 5.23, 11.276], [6.899, 2.22, 7.055], [0.877, 8.361, 13.446], [2.257, 0.732, 8.44], [4.343, 6.612, 10.651], [9.647, 9.349, 9.883], [7.51, 6.721, 7.709], [4.508, 1.939, 7.843], [8.569, 0.456, 6.32], [1.299, 7.674, 12.036], [1.355, 4.997, 14.329], [5.689, 4.797, 7.235], [5.163, 4.541, 13.369], [2.621, 10.382, 5.926], [6.006, 6.187, 8.008], [9.541, 4.578, 6.33], [8.461, 1.982, 6.835], [3.01, 7.352, 9.967], [5.496, 6.191, 9.539], [0.607, 8.636, 9.664], [9.264, 9.726, 7.11], [3.675, 4.624, 12.782], [5.63, 3.831, 16.88], [1.624, 3.633, 6.936], [1.923, 1.632, 11.536], [4.729, 0.316, 14.199], [5.227, 0.574, 5.674], [7.509, 6.355, 12.75], [0.638, 4.596, 6.071], [2.943, 3.219, 12.92], [5.017, 7.252, 7.287], [0.427, 9.905, 13.273], [1.887, 8.297, 10.646], [9.304, 4.631, 7.964], [4.519, 5.859, 5.137], [5.155, 7.275, 5.66], [0.322, 10.137, 7.154], [7.574, 9.306, 12.978], [2.588, 9.653, 11.137], [6.736, 7.377, 5.276], [6.734, 4.138, 15.798], [4.384, 8.617, 5.239], [4.37, 9.854, 7.785], [0.381, 5.907, 15.302], [9.758, 3.144, 10.412], [1.348, 2.601, 12.814], [8.979, 3.137, 5.814], [4.17, 0.588, 12.716], [10.008, 3.449, 8.849], [1.444, 1.834, 14.308], [0.65, 4.132, 13.163], [4.011, 2.988, 22.233], [5.722, 6.184, 19.41], [9.254, 1.577, 21.748], [4.013, 1.616, 23.707], [2.264, 4.106, 21.931], [5.363, 9.359, 14.416], [0.512, 2.991, 22.228], [9.672, 9.49, 15.778], [9.425, 1.884, 19.584], [8.714, 0.984, 14.629], [5.76, 1.577, 21.747], [4.009, 6.876, 23.678], [7.672, 7.818, 15.283], [0.431, 7.928, 20.088], [1.821, 8.215, 14.709], [2.266, 9.362, 21.919], [2.515, 10.307, 19.435], [6.1, 2.543, 17.9], [7.512, 4.436, 23.751], [1.901, 3.445, 17.834], [4.008, 4.434, 23.753], [0.515, 8.246, 22.199], [5.76, 5.584, 23.317], [9.26, 4.103, 21.936], [4.348, 2.91, 16.31], [4.017, 9.672, 23.737], [9.264, 0.321, 23.325], [2.316, 3.99, 19.666], [5.759, 4.104, 21.941], [0.514, 4.436, 23.746], [7.514, 8.242, 22.203], [5.146, 1.0, 16.986], [0.511, 6.876, 23.671], [5.757, 6.831, 21.725], [0.669, 0.458, 19.481], [9.189, 6.81, 19.447], [5.769, 9.36, 21.922], [2.264, 6.836, 21.721], [0.963, 5.462, 19.262], [6.67, 10.149, 16.812], [7.509, 1.618, 23.708], [0.516, 9.673, 23.737], [0.513, 1.617, 23.698], [9.441, 7.449, 15.922], [4.016, 8.243, 22.201], [7.509, 6.876, 23.68], [7.102, 9.287, 18.66], [3.551, 8.592, 20.011], [8.595, 0.047, 19.194], [6.014, 1.214, 14.715], [9.256, 6.832, 21.722], [7.518, 9.673, 23.742], [7.512, 2.656, 20.115], [4.132, 2.866, 20.075], [1.753, 9.039, 18.093], [2.263, 5.584, 23.31], [8.943, 8.347, 17.89], [7.509, 2.99, 22.234], [0.542, 3.036, 20.175], [7.458, 9.902, 14.932], [9.261, 5.584, 23.312], [7.624, 5.593, 19.476], [7.681, 8.089, 20.152], [5.766, 0.322, 23.326], [2.267, 1.579, 21.746], [10.215, 10.237, 17.764], [9.264, 9.361, 21.92], [2.267, 0.322, 23.323], [3.601, 5.675, 19.761], [2.183, 7.167, 19.382], [2.332, 2.152, 16.196], [9.62, 1.703, 17.685], [5.66, 0.336, 19.11], [10.46, 0.586, 14.592], [1.013, 5.208, 17.149], [3.31, 8.347, 16.237], [3.671, 0.566, 15.431], [5.738, 7.801, 18.369], [8.475, 7.749, 12.572], [7.809, 1.549, 11.489], [6.694, 10.183, 11.025], [9.932, 7.604, 13.772], [2.737, 5.648, 13.742], [0.955, 0.65, 16.334], [5.555, 6.854, 13.865], [5.265, 5.026, 17.855], [7.104, 3.359, 13.766], [2.242, 6.494, 17.337], [9.81, 6.051, 17.496], [1.754, 4.056, 15.616], [5.816, 2.022, 19.78], [3.333, 0.902, 17.957]]}, "run_times": ["melt and quench of 2 cells with the learned potential PET-MAD, 64 runs (164 atoms): 3,334 to 6,077 s each on 4 vCPUs (AMD EPYC).", "r²SCAN relaxation, 127 runs (164 atoms): 115 to 1,108 s each on 16 vCPUs (AMD EPYC, Intel Xeon).", "HSE06 single point, 4 runs (164 atoms): 477 to 693 s each on 16 vCPUs (AMD EPYC)."]}